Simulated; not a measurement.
{"formula": "Zr2VNi4As4", "space_group": "Pm", "property": "relaxed structure and formation energy", "method": {"name": "r²SCAN", "program": "dft", "known_error": "On magnetic metals in our tests, it missed measured formation enthalpies by 0.08 eV per atom and volumes by 2% on average. Its competing phases and elements may have used any of our builds. Put on one zero, their energies agreed within 0.13 meV per atom in nine of ten, but about one magnetic run in fifty ended in another state."}, "notes": ["A learned potential took the relaxation's first steps, and DFT finished it. No distortion of lower symmetry was looked for, except any that an order of spins or orbitals brings, so the crystal may be unstable against one.", "The hull is built from a list of measured and predicted phases of these elements, in the same method. Most of those were relaxed by a learned potential and then loosely by DFT, which in a few left the potential's cell as it was.", "In our tests the cohesive energies of 22 transition metals missed by 0.4 eV per atom on average, and a compound carries its elements' errors in proportion.", "The states at the Fermi level are averaged over about 0.1 eV.", "A label such as Zr1 counts that element's sites, in the structure's order.", "Our list of phases has no other structure of this formula, so none was compared.", "r²SCAN can give a metal moments that are too large, or that the real one lacks, and can choose the wrong order."], "caution": "Some of these results are doubtful; see the notes after them.", "values": {"formation_energy_eV_per_atom": -0.729, "energy_above_hull_meV_per_atom": 34, "cohesive_energy_eV_per_atom": 4.92, "band_gap_eV": 0.0, "states_at_fermi_level_per_eV_per_atom": 0.35, "unenhanced_sommerfeld_coefficient_mJ_per_K2_per_mol_of_atoms": 0.84, "density_g_per_cm3": 7.56, "volume_Å3_per_atom": 15.32, "magnetic_order": "ferromagnetic", "kind_of_order_is_decided_in_this_method": false, "net_moment_μB_per_formula_unit": 1.17, "dimensions_of_bonding": 3, "is_polar": true, "nearest_neighbours_Å": {"Ni–As": 2.34, "V–As": 2.47, "Zr–Ni": 2.7}, "neighbours": {"Zr1": "6 Ni at 2.70 to 3.01 Å, 5 As (2 at 2.74, 1 at 2.77 and 2 at 2.82 Å), 2 V at 3.18 and 3.30 Å and 2 Zr at 3.35 Å [1 more As at 3.54 Å]", "Zr2": "6 Ni at 2.72 to 2.99 Å, 5 As (2 at 2.73, 1 at 2.76 and 2 at 2.80 Å) and 2 Zr at 3.35 Å [1 more As at 3.46 Å]", "V": "5 As (1 at 2.47, 2 at 2.54 and 2 at 2.64 Å), 6 Ni (3 at 2.84 and 3 at 2.98 Å) and 2 Zr at 3.18 and 3.30 Å", "Ni1": "4 As (1 at 2.34 and 3 at 2.39 Å), 2 Ni at 2.78 Å, 1 V at 2.84 Å and 3 Zr (2 at 2.91 and 1 at 3.01 Å)", "Ni2": "4 As (2 at 2.37, 1 at 2.41 and 1 at 2.50 Å), 2 Ni at 2.65 Å, 3 Zr (1 at 2.70 and 2 at 2.79 Å) and 1 V at 2.98 Å [NiAs₄ tetrahedron, angles 104 to 115°]", "Ni3 and Ni4": "4 As at 2.36 to 2.51 Å, 2 Ni at 2.65 to 2.78 Å, 3 Zr at 2.72 to 2.99 Å and 2 V at 2.84 to 2.98 Å", "As1": "4 Ni (1 at 2.39, 2 at 2.40 and 1 at 2.50 Å), 1 V at 2.47 Å and 2 Zr at 2.80 Å", "As2": "4 Ni (1 at 2.34, 2 at 2.40 and 1 at 2.41 Å) and 3 Zr (2 at 2.73 and 1 at 2.77 Å)", "As3": "4 Ni (1 at 2.36 and 3 at 2.39 Å), 2 V at 2.64 Å and 3 Zr (2 at 2.74 and 1 at 2.76 Å)", "As4": "4 Ni (2 at 2.37, 1 at 2.46 and 1 at 2.51 Å), 2 V at 2.54 Å and 2 Zr at 2.82 Å"}, "shortest_distances_of_other_pairs_Å": {"V–V": 3.79}, "lowest_mixture_of_other_formulas": [{"formula": "Zr2Ni3As3", "space_group": "Pnma", "share_of_atoms": 0.727, "formation_energy_eV_per_atom": -0.861, "structure_is_from": "OQMD"}, {"formula": "VNiAs", "space_group": "Pnma", "share_of_atoms": 0.273, "formation_energy_eV_per_atom": -0.503, "structure_is_from": "the Materials Project"}], "energy_above_that_mixture_meV_per_atom": 34}, "structure": {"cell": {"a": 6.216, "b": 3.788, "c": 7.158, "beta": 90.2}, "sites": [["Zr", "1a", 0, 0, 0], ["Zr", "1b", 0.0624, 0.5, 0.6184], ["V", "1a", 0.5107, 0, 0.1277], ["Ni", "1a", 0.386, 0, 0.7461], ["Ni", "1a", 0.9035, 0, 0.3678], ["Ni", "1b", 0.1682, 0.5, 0.2499], ["Ni", "1b", 0.6811, 0.5, 0.8721], ["As", "1a", 0.3018, 0, 0.4202], ["As", "1a", 0.7533, 0, 0.6771], ["As", "1b", 0.3094, 0.5, 0.939], ["As", "1b", 0.7665, 0.5, 0.2081]], "relaxed_in": "r²SCAN", "before_relaxation": {"source": "a calculated one from the Open Quantum Materials Database", "space_group": "Pm", "cell": {"a": 6.222, "b": 3.779, "c": 7.224, "beta": 90.12}, "sites": [["Zr", "1a", 0, 0, 0], ["Zr", "1b", 0.0679, 0.5, 0.6217], ["V", "1a", 0.5102, 0, 0.1271], ["Ni", "1a", 0.3899, 0, 0.7489], ["Ni", "1a", 0.9053, 0, 0.3691], ["Ni", "1b", 0.1731, 0.5, 0.2525], ["Ni", "1b", 0.6822, 0.5, 0.8717], ["As", "1a", 0.3122, 0, 0.4209], ["As", "1a", 0.7567, 0, 0.676], ["As", "1b", 0.3119, 0.5, 0.943], ["As", "1b", 0.7663, 0.5, 0.2084]]}}, "notes_on_the_results": {"notes": ["Through its 5 As, Zr1 shares edges with 4 Zr, 2 V and 6 Ni, and corners with 4 V and 8 Ni. Through its 5 As, Zr2 shares edges with 4 Zr and 6 Ni, and corners with 4 V and 8 Ni. Through its 5 As, V shares edges with 2 Zr, 2 V and 6 Ni, and corners with 8 Zr and 8 Ni. Through its 4 As, each Ni shares edges with 3 Zr, 1 to 2 V and 2 Ni, and corners with 3 to 5 Zr, 0 to 3 V and 8 Ni (Ni–As–Ni 104 to 128°).", "The formation energy is relative to ω-Zr (lower in r²SCAN than its usual form), bcc V, ferromagnetic fcc Ni and black As (not its usual form).", "The magnetic order is undecided, since the lowest states are too close to rank with confidence."]}, "run_times": {"relaxation_and_ground_state": ["The learned potential PET-OMat, first guess at the structure, which DFT may not use (11 atoms): 9 s on 4 vCPUs (Intel Xeon).", "r²SCAN single point, 2 runs (11 atoms): 24 s (280 k-points, light settings) and 25 s (48 k-points, spin-polarised) on 4 vCPUs.", "r²SCAN single point, 15 runs (spin-polarised): from 13 s (11 atoms, 280 k-points, light settings) to 3.9 min (44 atoms, 128 k-points) on 16 vCPUs, summing to 14 min.", "r²SCAN relaxation (11 atoms, 216 k-points, spin-polarised, 5 steps): 35 s on 16 vCPUs (AMD EPYC).", "r²SCAN single point with band energies (11 atoms, 512 k-points, bands at 365 k-points, spin-polarised): 72 s on 16 vCPUs (AMD EPYC).", "Together these used 4.2 vCPU-hours."]}}